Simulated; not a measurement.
{"material": "amorphous SiO₂/largely crystalline HfO₂ with an oxide layer of 75% Bi and 25% La", "family": "dipole layers between amorphous silica and largely crystalline hafnia", "design": {"dopant": "La", "codopant": "Bi", "share": 75}, "added_cations_1e14_per_cm2": {"Bi": 5.44, "La": 1.81}, "method": "Learned potentials made this structure. NEP89 quenched the two films, and PET-MAD relaxed them, and then, with every mass set to 25 u, melted the middle of the stack at 5000 K, held it at 3200 K for 4.5 ps, cooled it to 1400 K in 9 ps and then to 100 K, and relaxed it. r²SCAN at 500 eV (PAW, Γ point, dipole correction) then relaxed it for up to 12 steps, towards 0.12 eV/Å. Atoms tagged 0 stayed where the potentials put them, and those tagged 2 moved as one body. The undoped stacks' and crystalline oxides' values were calculated beforehand in the DFT code, with the same PAW files. A threshold shift is the vacuum step of a blank, which is the same stack with a layer of HfO₂, less this stack's.", "check_against_measurements": "This method missed its check: for six elements, differences between mean shifts were 0.32 V off, where 0.25 was allowed and predicting no change gives 0.44. That supports a large change's direction, and not its size. The other quantities are unchecked. No measured shift was compared for Bi.", "limits": "There is no silicon channel, gate metal or fixed charge, and the layer was put at the interface by hand. The potentials have no explicit long-range electrostatics. PET-MAD's energies favour large dipoles more than r²SCAN's do, so it probably exaggerates differences between layers. The slab's free faces can set its gap. The melt's height is fixed by an assumed volume for each oxide, which the added thickness mostly repeats.", "note": "This is one small glass. Its step scatters from glass to glass by 0.6 to 1.2 V, depending on the layer, so only the mean of many is a prediction. A state's shares are as the DFT code divides it among the atoms, and another division would give other shares.", "zero_of_the_shifts": "The blank only adds HfO₂ to HfO₂, which should shift nothing, yet its vacuum step lies 0.26 ± 0.05 V from that of the stack with no layer, for an unknown cause. So the zero of these shifts is unsure by about that much, and those from the blank were mostly more negative than the measured ones.", "threshold_shift_of_all_cells_V": {"mean": -0.705, "standard_error": 0.06, "cells": 126, "mean_from_the_stack_with_no_layer": -0.448}, "r2SCAN": {"vacuum_step_hafnia_less_silica_eV": 0.563, "slab_gap_eV": 2.394, "highest_filled_state_shares": {"O": 0.94, "Si": 0.0, "Hf": 0.06, "Bi": 0.0, "La": 0.0}, "lowest_empty_state_shares": {"O": 0.42, "Si": 0.01, "Hf": 0.03, "Bi": 0.54, "La": 0.01}, "threshold_shift_V": -1.017, "largest_force_left_eV_per_angstrom": 0.136, "dopants": {"Bi": {"effective_coordination_number": 3.48, "oxygen_bond_angstrom": 2.153, "share_of_its_oxygens_on_Si": 0.11, "share_of_its_oxygens_on_Hf": 0.89}, "La": {"effective_coordination_number": 5.12, "oxygen_bond_angstrom": 2.383, "share_of_its_oxygens_on_Si": 0.09, "share_of_its_oxygens_on_Hf": 0.82}}, "Si_O_Si_bridges": 47, "oxygens_on_one_Si": 3, "O_O_bonds": 0}, "structure_from_the_learned_potentials": {"cell_angstrom": [10.5, 10.5, 30.0], "elements": "O O Si Si Si O O O Si O O Si O O Si O Si O Si Si O O O O O Si O Si O O O O Si O Si Si O O Si O O O O Si O O O O O O Si O O Si O O O O O O Si O Si O Si Si O O O Si Si O O O O O O O Hf O O Hf O Hf O Hf Hf O Hf O Hf Hf O O Hf O O O Hf O O O O O O Hf O O Hf O O Hf O O Hf O Hf O Hf O Hf Hf Hf O Hf O Hf O O O Hf O O O O O O O O O Hf O O Hf Bi Bi Bi O O Bi La O O O O O Bi O O O O O Bi La", "tags": "11100011100110011011101000011110000000100010011110101111001111101011100022111121112122111221121122212221122111211111211112212211121212112211111211111111111111111111", "positions_angstrom": [[4.988, 9.347, 10.775], [9.586, 0.521, 10.875], [0.886, 6.343, 11.092], [5.177, 0.056, 6.988], [10.236, 8.836, 7.374], [8.065, 0.122, 8.687], [3.152, 3.579, 12.337], [2.0, 10.059, 10.396], [6.425, 1.186, 12.423], [1.141, 4.42, 7.767], [4.697, 5.555, 5.807], [1.402, 3.257, 12.065], [1.225, 7.279, 14.775], [2.021, 5.082, 5.402], [1.091, 3.98, 6.201], [2.052, 7.444, 11.455], [4.818, 9.189, 12.369], [6.965, 6.523, 6.95], [9.018, 9.942, 9.816], [4.821, 4.865, 9.594], [1.003, 6.232, 9.49], [5.476, 10.496, 8.551], [8.124, 6.699, 9.374], [4.266, 1.364, 6.589], [8.49, 2.088, 6.958], [3.159, 6.142, 5.933], [2.283, 10.496, 5.617], [5.183, 0.288, 10.05], [1.129, 4.923, 11.847], [1.65, 2.254, 10.706], [5.178, 6.244, 10.413], [9.384, 10.019, 6.578], [2.674, 8.983, 6.131], [4.204, 9.258, 6.708], [2.622, 1.268, 6.601], [8.585, 3.684, 6.614], [8.774, 4.814, 7.795], [2.877, 6.382, 7.52], [2.338, 1.062, 9.826], [6.706, 0.15, 6.381], [2.934, 7.616, 5.249], [1.292, 8.655, 6.962], [0.636, 9.261, 12.503], [8.154, 0.487, 7.109], [1.854, 2.555, 6.022], [8.233, 8.854, 10.744], [3.211, 4.748, 9.471], [5.497, 2.425, 12.924], [5.272, 3.685, 10.612], [9.471, 7.399, 7.181], [4.73, 3.636, 12.144], [7.084, 4.106, 6.023], [7.349, 6.575, 11.878], [9.528, 1.271, 12.301], [6.393, 1.022, 10.824], [5.167, 7.663, 12.774], [10.009, 3.853, 5.768], [5.543, 4.683, 8.171], [3.255, 9.462, 12.683], [9.888, 6.852, 11.414], [8.425, 7.243, 10.856], [5.255, 5.079, 12.805], [1.978, 9.075, 11.695], [2.164, 1.002, 8.161], [5.746, 6.39, 11.933], [2.068, 5.464, 8.583], [10.193, 2.751, 12.098], [3.912, 1.258, 10.178], [7.95, 1.479, 12.79], [8.352, 6.4, 7.813], [6.032, 5.204, 6.697], [10.206, 9.215, 8.954], [9.373, 3.362, 23.106], [1.867, 10.222, 22.488], [2.134, 1.778, 20.974], [4.265, 9.616, 17.054], [5.495, 9.296, 19.863], [0.522, 4.497, 15.9], [3.309, 8.622, 22.936], [6.879, 6.898, 19.416], [7.632, 4.31, 21.15], [7.875, 8.637, 19.226], [9.951, 8.706, 24.751], [5.911, 3.594, 21.873], [1.898, 1.627, 24.413], [3.078, 1.586, 22.75], [1.158, 3.268, 17.366], [4.936, 5.675, 21.872], [1.185, 10.409, 17.454], [4.127, 3.404, 22.902], [8.684, 1.443, 22.902], [0.743, 0.09, 20.841], [0.556, 8.685, 20.602], [6.808, 4.778, 23.647], [6.093, 10.484, 21.756], [2.632, 0.038, 19.295], [9.764, 7.056, 22.865], [7.21, 7.769, 24.678], [5.935, 6.642, 23.726], [0.003, 0.501, 18.964], [9.878, 10.197, 22.611], [1.502, 3.578, 22.613], [1.978, 8.674, 24.566], [6.742, 2.15, 22.879], [2.903, 4.573, 16.919], [0.624, 6.948, 24.326], [1.721, 6.838, 22.628], [4.699, 3.781, 19.749], [5.478, 7.302, 20.761], [10.158, 5.204, 21.04], [1.89, 5.053, 24.636], [3.781, 1.913, 19.364], [10.221, 3.337, 18.882], [10.114, 9.393, 16.584], [0.338, 9.076, 14.44], [4.809, 1.503, 21.034], [8.717, 5.266, 22.867], [7.61, 1.112, 20.799], [0.874, 3.509, 20.654], [0.02, 1.813, 16.47], [0.928, 6.781, 20.66], [3.021, 5.199, 22.927], [0.509, 3.41, 24.307], [5.873, 5.075, 17.252], [8.38, 8.565, 23.273], [9.893, 1.445, 24.594], [3.683, 8.868, 18.82], [10.04, 1.855, 21.108], [8.04, 10.47, 18.29], [7.377, 10.359, 23.27], [3.432, 5.098, 18.854], [9.914, 5.236, 24.647], [10.124, 0.743, 13.736], [5.394, 8.414, 22.489], [7.363, 6.85, 22.245], [3.306, 8.123, 20.95], [3.939, 6.789, 23.988], [4.305, 0.046, 23.174], [8.89, 8.583, 14.526], [7.758, 9.041, 21.132], [8.748, 1.579, 19.295], [2.25, 3.305, 19.106], [2.414, 5.167, 20.853], [0.685, 10.295, 24.2], [6.308, 3.084, 16.756], [6.983, 6.494, 15.971], [3.741, 0.616, 15.77], [1.36, 5.947, 18.789], [1.382, 3.143, 13.795], [8.115, 9.92, 16.006], [8.357, 5.132, 19.141], [1.84, 10.177, 15.44], [4.972, 1.827, 17.708], [7.659, 2.935, 18.274], [1.818, 8.524, 17.872], [9.485, 7.398, 19.004], [0.226, 7.036, 17.208], [7.278, 8.284, 17.063], [8.653, 5.68, 16.746], [5.771, 10.318, 13.104], [4.273, 6.888, 18.975], [2.454, 1.598, 17.211], [9.956, 2.855, 14.707], [2.281, 5.298, 14.675]]}, "structure_after_r2SCAN": {"cell_angstrom": [10.5, 10.5, 30.0], "elements": "O O Si Si Si O O O Si O O Si O O Si O Si O Si Si O O O O O Si O Si O O O O Si O Si Si O O Si O O O O Si O O O O O O Si O O Si O O O O O O Si O Si O Si Si O O O Si Si O O O O O O O Hf O O Hf O Hf O Hf Hf O Hf O Hf Hf O O Hf O O O Hf O O O O O O Hf O O Hf O O Hf O O Hf O Hf O Hf O Hf Hf Hf O Hf O Hf O O O Hf O O O O O O O O O Hf O O Hf Bi Bi Bi O O Bi La O O O O O Bi O O O O O Bi La", "tags": "11100011100110011011101000011110000000100010011110101111001111101011100022111121112122111221121122212221122111211111211112212211121212112211111211111111111111111111", "positions_angstrom": [[4.979, 9.374, 10.774], [9.563, 0.596, 10.839], [0.874, 6.41, 11.039], [5.177, 0.056, 6.988], [10.236, 8.836, 7.374], [8.065, 0.122, 8.687], [3.132, 3.554, 12.286], [2.025, 10.073, 10.36], [6.418, 1.223, 12.413], [1.141, 4.42, 7.767], [4.697, 5.555, 5.807], [1.38, 3.327, 12.023], [1.196, 7.654, 14.743], [2.021, 5.082, 5.402], [1.091, 3.98, 6.201], [2.014, 7.502, 11.467], [4.801, 9.228, 12.369], [6.965, 6.523, 6.95], [9.029, 9.969, 9.821], [4.816, 4.87, 9.595], [1.02, 6.308, 9.439], [5.476, 10.496, 8.551], [8.107, 6.716, 9.363], [4.266, 1.364, 6.589], [8.49, 2.088, 6.958], [3.159, 6.142, 5.933], [2.283, 10.496, 5.617], [5.175, 0.31, 10.047], [1.169, 4.993, 11.752], [1.632, 2.275, 10.679], [5.15, 6.263, 10.397], [9.384, 10.019, 6.578], [2.674, 8.983, 6.131], [4.204, 9.258, 6.708], [2.622, 1.268, 6.601], [8.585, 3.684, 6.614], [8.774, 4.814, 7.795], [2.877, 6.382, 7.52], [2.338, 1.086, 9.825], [6.706, 0.15, 6.381], [2.934, 7.616, 5.249], [1.292, 8.655, 6.962], [0.599, 9.392, 12.432], [8.154, 0.487, 7.109], [1.854, 2.555, 6.022], [8.244, 8.88, 10.741], [3.205, 4.737, 9.458], [5.479, 2.452, 12.924], [5.273, 3.7, 10.612], [9.471, 7.399, 7.181], [4.706, 3.654, 12.139], [7.084, 4.106, 6.023], [7.319, 6.611, 11.858], [9.515, 1.412, 12.235], [6.384, 1.045, 10.815], [5.136, 7.691, 12.756], [10.009, 3.853, 5.768], [5.543, 4.683, 8.171], [3.239, 9.505, 12.676], [9.868, 6.866, 11.382], [8.404, 7.27, 10.845], [5.223, 5.107, 12.787], [1.96, 9.136, 11.69], [2.164, 1.002, 8.161], [5.717, 6.414, 11.921], [2.068, 5.464, 8.583], [10.158, 2.885, 11.97], [3.914, 1.292, 10.154], [7.94, 1.557, 12.757], [8.352, 6.4, 7.813], [6.032, 5.204, 6.697], [10.206, 9.215, 8.954], [9.454, 3.814, 23.042], [1.948, 10.674, 22.423], [2.233, 2.254, 20.889], [4.302, 9.968, 16.975], [5.506, 9.734, 19.783], [0.275, 4.782, 15.751], [3.391, 9.075, 22.872], [6.907, 7.322, 19.3], [7.71, 4.77, 21.079], [7.927, 9.086, 19.146], [10.033, 9.158, 24.687], [6.008, 4.059, 21.872], [1.979, 2.079, 24.348], [3.16, 2.038, 22.685], [1.105, 3.684, 17.257], [5.02, 6.14, 21.821], [1.16, 10.878, 17.354], [4.208, 3.856, 22.838], [8.766, 1.895, 22.837], [0.824, 0.556, 20.768], [0.637, 9.145, 20.514], [6.89, 5.23, 23.582], [6.156, 10.922, 21.716], [2.646, 0.498, 19.182], [9.845, 7.508, 22.801], [7.292, 8.221, 24.613], [6.016, 7.094, 23.662], [0.03, 0.94, 18.906], [9.959, 10.649, 22.547], [1.584, 4.03, 22.548], [2.06, 9.126, 24.502], [6.832, 2.609, 22.843], [2.668, 5.052, 16.726], [0.705, 7.401, 24.262], [1.802, 7.29, 22.563], [4.702, 4.216, 19.71], [5.542, 7.744, 20.693], [10.247, 5.662, 20.974], [1.971, 5.505, 24.571], [3.851, 2.391, 19.344], [10.242, 3.804, 18.809], [10.105, 9.804, 16.529], [0.318, 9.457, 14.395], [4.881, 1.936, 20.987], [8.799, 5.718, 22.803], [7.694, 1.526, 20.769], [0.976, 3.988, 20.579], [-0.1, 2.158, 16.444], [1.038, 7.242, 20.634], [3.102, 5.651, 22.863], [0.591, 3.863, 24.242], [5.282, 5.386, 17.341], [8.461, 9.017, 23.208], [9.975, 1.898, 24.53], [3.716, 9.328, 18.792], [10.121, 2.32, 21.035], [8.07, 10.925, 18.234], [7.458, 10.811, 23.206], [3.51, 5.521, 18.655], [9.995, 5.688, 24.583], [10.169, 0.953, 13.655], [5.476, 8.866, 22.425], [7.443, 7.301, 22.18], [3.344, 8.572, 20.897], [4.021, 7.241, 23.923], [4.387, 0.498, 23.11], [8.874, 8.988, 14.477], [7.761, 9.464, 21.047], [8.782, 2.03, 19.253], [2.292, 3.767, 18.957], [2.491, 5.598, 20.786], [0.767, 10.748, 24.136], [6.323, 3.609, 16.774], [6.377, 6.959, 16.218], [3.779, 1.019, 15.737], [1.469, 6.461, 18.744], [1.29, 3.325, 13.739], [8.095, 10.298, 15.944], [8.445, 5.573, 19.103], [1.858, 10.545, 15.372], [4.923, 2.238, 17.598], [7.567, 3.378, 18.371], [1.81, 8.973, 17.793], [9.52, 7.833, 18.937], [0.357, 7.539, 17.226], [7.31, 8.689, 17.066], [7.869, 5.679, 16.623], [5.769, 10.351, 13.096], [4.28, 7.349, 18.91], [2.392, 2.048, 17.028], [9.852, 3.112, 14.636], [2.08, 5.621, 14.531]]}, "run_times": ["melt and quench of 2 cells with the learned potential PET-MAD, 64 runs (164 atoms): 2,636 to 8,797 s each on 4 vCPUs (AMD EPYC, Intel Xeon).", "r²SCAN relaxation, 127 runs (164 atoms): 116 to 1,249 s each on 16 vCPUs (AMD EPYC, Intel Xeon).", "HSE06 single point, 4 runs (164 atoms): 659 to 1,110 s each on 16 vCPUs (Intel Xeon)."]}